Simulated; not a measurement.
{"formula": "YCoC2", "space_group": "Amm2", "property": "pair of antisites", "of": {"defect": "Co and Y on each other's sites", "charge": 0}, "method": {"name": "r²SCAN supercell, relaxed in a fixed cell", "program": "dft", "known_error": "It wasn't checked against measurement; in our tests larger cells changed it by up to 0.52 eV, and may change it by more where the two atoms aren't neighbours or leave their sites."}, "notes": ["Two nearby atoms of unlike elements, from among Co and Y, were exchanged in a supercell of 64 atoms that repeats every 9.3 Å, and all atoms were relaxed in the fixed cell.", "The remaining notes are on the crystal's structure and ground state.", "The crystal lies 5 meV per atom above another structure of this formula, one built by analogy with a form of SmCoC₂, in space group Cc.", "r²SCAN puts the magnetic metals Cr, Fe and Co too low in energy beside many of their compounds, so one that has been made can seem unstable, most of all where that element is among its competing phases."], "values": {"energy_to_exchange_two_nearby_atoms_eV": 7.17}, "structure": {"cell": {"a": 3.582, "b": 4.473, "c": 5.958}, "sites": [["Y", "2a", 0, 0, 0], ["Co", "2b", 0.5, 0, 0.3847], ["C", "4e", 0.5, 0.1538, 0.6932]], "relaxed_in": "r²SCAN", "starting_structure": "a calculated one from the Materials Project"}, "ground_state": {"method": "r²SCAN", "program": "dft", "energy_above_hull_meV_per_atom": 5, "magnetic_order": "none"}, "notes_on_the_results": {"notes": ["The cheapest pair that stays exchanged is Co–Y (4.08 Å), whose exchange takes 7.17 eV.", "The mean distance to the atoms that were nearest to each site goes from 1.94 to 2.37 Å with Y on Co's site (4 C) and from 2.77 to 2.69 Å with Co on Y's site (6 Co and 8 C, which end at 2.21 to 3.33 Å). Those atoms are each site's nearest before the swap, and needn't be so afterwards. The distances that shorten by 0.4 Å or more, to under 3.6 Å, are 1 Y–Y from 4.08 to 3.38 Å, 1 Co–Y from 3.58 to 2.86 Å, 1 Co–Y from 3.58 to 2.99 Å, 4 C–Co from 2.64 to 2.21 Å, 2 C–Y from 4.08 to 3.08 Å, 2 C–Co from 4.07 to 3.30 Å and 6 more, which may include new bonds. In all, 1 Y and 2 C move by 0.9 Å.", "The exchanged atoms' moments: Co +2.0 μB, against +0.0 on its own site. Each is counted in a sphere whose size follows the atom's shortest bond, so part of a change can come from that. It has a moment of 3.66 μB.", "A learned potential (PET-OMat) gave DFT its first guess. It also pushed the atoms around this pair to look for other minima, and the lowest that it reached in that way led DFT to the same energy as another starting structure. Co–Y (2.95 Å) and Co–Y (2.91 Å) don't count, since on relaxing one of the two atoms goes back to its own site. But the exchange of Co–Y (2.95 Å) then leaves another defect, with an atom of Co 2.2 Å from the nearest Co site. That takes only about 3.4 eV, on the relaxation's k-points and with no further check, so the crystal may disorder more easily than its swap suggests."]}, "run_times": {"this_property": ["The learned potential PET-OMat, relaxations of a supercell with an antisite pair, 2 runs (64 atoms): 31 s (2 defect positions) and 96 s (1 defect position) on 16 vCPUs (AMD EPYC).", "r²SCAN relaxation in a fixed cell, 7 runs (64 atoms, 3×3×3 k-mesh): from 50 s (5 steps) to 6.4 min (spin-polarised, 13 steps) on 16 vCPUs (AMD EPYC), summing to 19 min.", "r²SCAN single point, 7 runs (64 atoms, spin-polarised): from 67 s (3×3×3 k-mesh) to 5.9 min (192 k-points) on 16 vCPUs (AMD EPYC), summing to 17 min.", "r²SCAN single point, 2 runs (4 atoms): 6 s (432 k-points) and 16 s (3,072 k-points) on 4 vCPUs (AMD EPYC).", "Together these used 10 vCPU-hours.", "Its runs, timed or not, include those on the perfect crystal."]}}